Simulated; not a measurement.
{"formula": "Y2O3", "space_group": "Pnma", "property": "point defect", "of": {"defect": "Mg on Y's site", "site": ["Y", "4c", 0.1822, 0.25, 0.198]}, "method": {"name": "HSE06 supercell at one k-point, with the atoms held where r²SCAN left them after a search in PBEsol, and corrected for its size", "program": "VASP 6.6.1, with our DFT code for the band gap and the permittivities, and pydefect 0.10.1 for the correction", "known_error": "Only two deep acceptors' levels were checked, which were 0.06 and 0.13 eV deeper than measured; it binds localised holes less deeply than our study in r²SCAN, by up to 2 eV in the widest gaps."}, "notes": ["This Mg has no valence electron left to give once the defect's charge is −1, so at +1 the further holes are on the host's atoms. Only the nearest neighbours are listed, so longer bonds may be left out.", "The remaining notes are on the crystal's structure and ground state.", "The gap in r²SCAN is typically 20 to 30% too narrow, by our tests."], "caution": "Some of these results are doubtful; see the notes after them.", "structure": {"cell": {"a": 5.975, "b": 3.315, "c": 12.926}, "sites": [["Y", "4c", 0.1822, 0.25, 0.198], ["Y", "4c", 0.2594, 0.25, 0.9492], ["O", "4c", 0.0255, 0.25, 0.3916], ["O", "4c", 0.1287, 0.25, 0.7806], ["O", "4c", 0.3614, 0.25, 0.5631]], "relaxed_in": "r²SCAN", "starting_structure": "a calculated one from the Materials Cloud three-dimensional crystals database, as copied in the data set Massive Atomic Diversity"}, "values": {"host_band_gap_eV": 4.28, "stable_charges": [1, -1], "transition_levels": [{"charges": "+1/-1", "above_valence_band_eV": 0.74, "below_conduction_band_eV": 3.54}]}, "ground_state": {"method": "r²SCAN", "program": "our DFT code", "energy_above_hull_meV_per_atom": 101, "magnetic_order": "none"}, "notes_on_the_results": {"notes": ["Charges from +1 to −1 were calculated, in a supercell of 120 atoms whose images lie 11.6 Å apart. There, at one mean-value k-point, away from Γ, VASP relaxed ten defect structures with PBEsol, and then, with r²SCAN, the best at each charge that the defect held. A relaxation stops, often at its first step in the second functional, once it is predicted to gain under 4 meV more in the first or 8 meV in the second, and that gain is counted. One that runs out of steps may have up to 50 meV left. The size correction (after Kumagai and Oba) uses a static permittivity of 20 to 31 by axis. Of two sites it is on the one that is lowest at a charge of −1, by 0.11 eV in PBEsol. Its other charges were started only there, and on another site its levels may differ.", "VASP then ran HSE06 on three of the defect's structures and on the perfect cell, with the atoms held. Those are the states that were stable in r²SCAN or might become so, and the hybrid hasn't tested any other charge. The valence-band top is the perfect cell's highest level, moved by r²SCAN's step from its k-point to the true top, and the gap of 4.3 eV is HSE06's by our DFT code.", "As the Fermi level rises through the gap, the defect's charge goes from +1 to −1. (+1/−1) lies 0.74 eV above the valence-band top and 3.54 eV below the conduction-band bottom. It takes more than one electron at once (negative U), and there the charge 0 lies 0.21 eV higher.", "Counting from the valence-band top, the study from r²SCAN's energies, in the same gap, has (+1/0) unsettled at 0.50 eV; (0/−1) at 0.79 eV. That study's energy at a charge of 0 isn't plain r²SCAN's, whose self-interaction tends to spread a carrier. The trapped hole's energy is taken from its orbital, as calculated in the same structure without that carrier.", "At a charge of −1, it has 5 O at 1.99 to 2.31 Å, where Y had 8 O at 2.27 to 2.67 Å (of which 3 O are now 2.92 to 3.30 Å away), and lies 0.5 Å off the site. At a charge of +1, it has 5 O at 2.01 to 2.58 Å, where Y had 8 O at 2.27 to 2.67 Å (of which 3 O are now 2.92 to 3.35 Å away), and lies 0.6 Å off the site, and two O have formed a bond of 1.53 Å.", "At a charge of +1, HSE06 leaves a force of 1.0 eV/Å, net of any in the perfect cell, on an atom, so that state might gain up to some tenths of an eV by relaxing. With self-interaction taken out, the study in r²SCAN traps a hole 0.79 eV from the valence-band top, at a charge of 0. Methods can differ by half an eV or more on such a carrier, even on one structure.", "HSE06 often makes so wide a gap too narrow, by a few tenths of an eV or, in the widest, by over 2 eV, so levels may lie further from one edge or both than is given, and one just inside the true gap may be missed.", "The remaining notes are on the crystal's structure and ground state.", "The crystal lies 101 meV per atom above another structure of this formula, a measured one (COD 1513300) in space group Ia-3."]}, "run_times": {"this_property": ["Our DFT code, r²SCAN single point (20 atoms, 36 k-points): 11 s on 4 vCPUs (AMD EPYC).", "Our DFT code, HSE06 single point with band energies (20 atoms, 24 k-points, bands at 2 k-points): 54 s on 16 vCPUs (AMD EPYC).", "Our DFT code, r²SCAN single point with band energies (20 atoms, 135 k-points, bands at 4 k-points): 18 s on 4 vCPUs (AMD EPYC).", "Our DFT code, r²SCAN DFPT Γ-point phonons, permittivity and Born charges with their ground state (20 atoms, 36 k-points, further k-points of its own for the field's response): 48 s on 16 vCPUs (AMD EPYC).", "pydefect, finite-size charge corrections, 23 runs: 2 to 4 s each on 4 vCPUs (AMD EPYC), summing to 61 s.", "Its runs, timed or not, include those on the perfect crystal, and the semilocal search for the defect's structures."]}}